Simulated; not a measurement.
{"formula": "Rb3NaV2O7", "space_group": "C2/m", "property": "effective masses", "method": {"name": "r²SCAN without spin–orbit coupling or phonons, as the bare bands' conductivity masses, averaged over each edge's carriers at 300 K", "program": "The DFT code and BoltzTraP2 26.3.1"}, "notes": ["A carrier's mass is the harmonic mean over directions.", "The distance to the next band is the least at one k-point, among the states within 0.1 eV of the edge.", "Coordinates of k are in the reciprocal axes of the conventional cell.", "The remaining notes are on the crystal's structure and ground state.", "In a chromate or an alkali metal's vanadate, the gap in r²SCAN can be too wide, as four were by 15 to 23% in our tests."], "caution": "Some of these results are doubtful; see the notes after them.", "structure": {"cell": {"a": 10.558, "b": 6.048, "c": 7.227, "beta": 100.07}, "sites": [["Rb", "2a", 0, 0, 0], ["Rb", "4i", 0.318, 0, 0.2938], ["Na", "2c", 0, 0, 0.5], ["V", "4i", 0.378, 0, 0.7872], ["O", "2b", 0, 0.5, 0], ["O", "4i", 0.2284, 0, 0.8362], ["O", "8j", 0.0972, 0.2717, 0.3353]], "relaxed_in": "r²SCAN", "starting_structure": "a calculated one, made by putting other elements into a structure from the Materials Project or the Crystallography Open Database and relaxing it with the learned potential PET-OMat"}, "values": {"electron_mass_mₑ": 9.4, "electron_masses_by_direction_mₑ": {"along b": 6.1, "along [101]": 9.1, "at 22° from [10−1]": 22}, "electron_density_of_states_mass_mₑ": 8.6, "effective_density_of_conduction_states_at_300_K_per_cm3": 6.3e+20, "conduction_bottom_at": "zone-boundary point k = (1, 0, 0)", "distance_to_the_next_conduction_band_eV": 0.0, "hole_mass_mₑ": 5.8, "hole_masses_by_direction_mₑ": {"along [10−1]": 3.3, "along b": 5.7, "at 21° from [101]": 22}, "hole_density_of_states_mass_mₑ": 5.7, "effective_density_of_valence_states_at_300_K_per_cm3": 3.4e+20, "valence_top_at": "zone-boundary point k = (0, 0, 0.5)", "distance_to_the_next_valence_band_eV": 0.01}, "ground_state": {"method": "r²SCAN", "program": "dft", "energy_above_hull_meV_per_atom": 0, "magnetic_order": "none"}, "notes_on_the_results": {"on_the_method": {"known_error": "We have no test on bands as narrow as its electrons' and holes', whose masses depend strongly on the functional, and whose real carriers often hop as small polarons."}}, "run_times": {"this_property": ["r²SCAN single point with band energies, 5 runs (13 atoms, 48 k-points): from 5 s (bands at 72 k-points) to 18 s (bands at 320 k-points) on 16 vCPUs (Intel Xeon), summing to 58 s.", "BoltzTraP2, band interpolation and Boltzmann transport (13 atoms, 6 bands, 483 irreducible k-points): 5 s on 4 vCPUs (AMD EPYC).", "Together these used 16 vCPU-minutes."]}}